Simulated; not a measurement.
{"formula": "CeNiC2", "space_group": "Amm2", "property": "relaxed structure and ground state", "method": {"name": "AM05", "program": "VASP 6.6.1", "in_general": "The crystal is relaxed with density functional theory in VASP, a plane-wave PAW code, using AM05, a GGA functional, with spin. DFT starts from a learned potential's guess (PET-MAD or PET-OMat) where that lies near the starting structure, and from the starting structure too where the guess goes far. A few collinear magnetic orders are tried wherever a moment survives, and the relaxation keeps the starting symmetry unless such an order lowers it. All this is at 0 K, for perfectly ordered crystals, without zero-point energy, spin–orbit coupling, a Hubbard U or long-range dispersion forces. VASP gives the energies, forces and stresses, and our own optimiser moves the atoms and the cell, with the stress corrected for the finite cutoff."}, "notes": ["Ce's 4f electrons are in the valence. Functionals often place such levels poorly, and we haven't tested AM05 on them."], "values": {"volume_Å3_per_atom": 12.49, "density_g_per_cm3": 7.4, "band_gap_eV": 0.0, "magnetic_order": "none"}, "structure": {"cell": {"a": 3.769, "b": 4.497, "c": 5.897}, "sites": [["Ce", "2a", 0, 0, 0], ["Ni", "2b", 0.5, 0, 0.3985], ["C", "4e", 0.5, 0.1553, 0.7089]], "relaxed_in": "AM05", "starting_structure": "a calculated one from the Materials Project", "before_relaxation": {"space_group": "Amm2", "cell": {"a": 3.863, "b": 4.509, "c": 6.059}, "sites": [["Ce", "2a", 0, 0, 0], ["Ni", "2b", 0.5, 0, 0.3945], ["C", "4e", 0.5, 0.1526, 0.7037]]}}, "notes_on_the_results": {"notes": ["Relaxed CeNiC₂: space group Amm2, 4 atoms in the primitive cell, 12.49 Å³ per atom, 7.40 g/cm³", "Neighbours: Ce has 8 C (4 at 2.64 and 4 at 2.73 Å) and 6 Ni (4 at 2.99 and 2 at 3.01 Å). Ni has 4 C (2 at 1.91 and 2 at 1.96 Å) and 6 Ce (4 at 2.99 and 2 at 3.01 Å). C has 1 C at 1.40 Å, 2 Ni at 1.91 and 1.96 Å and 4 Ce (2 at 2.64 and 2 at 2.73 Å). The shortest Ce–Ce distance is 3.71 Å and Ni–Ni 3.71 Å.", "Elemental C couldn't be calculated in AM05, so there is no formation energy.", "Magnetism: no moments. No lower state came from starting with parallel spins. The first, coarse run had moments, which died in the relaxation.", "Band gap (AM05): none, so it is a metal. The density of states at the Fermi level, averaged over about 0.1 eV, is 1.31 per eV per atom."]}, "run_times": {"this_calculation": ["VASP, AM05 single point, 3 runs (4 atoms, light settings): from 45 s (504 k-points) to 78 s (504 k-points, spin-polarised) on 16 vCPUs (AMD EPYC), summing to 3.1 min.", "The learned potential PET-OMat, finite-difference Hessian to precondition DFT's relaxation, 3 runs (4 atoms): 9 s each on 4 vCPUs (AMD EPYC), summing to 27 s.", "VASP, AM05 relaxation, 3 runs (4 atoms): from 4.4 min (384 k-points, spin-polarised, 4 steps) to 13 min (2,156 k-points, 10 steps) on 16 vCPUs (AMD EPYC), summing to 23 min.", "VASP, AM05 single point with band energies (4 atoms, 972 k-points, bands at 356 k-points): 2.7 min on 16 vCPUs (AMD EPYC).", "Together these used 7.6 vCPU-hours."]}}